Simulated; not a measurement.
{"formula": "ZrSeS", "space_group": "P3m1", "property": "the band gap in LAK, TASK, mTASK or HLE17, semilocal stand-ins for a hybrid", "method": {"name": "a meta-GGA made for gaps, starting from the crystal as relaxed in r²SCAN+rVV10", "program": "VASP 6.6.1", "settings": {"functional": "HLE17"}, "run_in": "HLE17", "in_general": "Each meta-GGA is self-consistent on the ground state's structure and magnetic order, without spin–orbit coupling. Against measured gaps, our mean signed errors for s–p semiconductors and for insulators over 4.5 eV were: TASK +0.1 and −0.5 eV, mTASK +0.4 and +0.5, LAK −0.2 and −2.4, HLE17 −0.3 and −1.7, and r²SCAN −0.6 and −2.5. All were low for oxides with empty d shells, and TASK averaged −0.7 in oxides and fluorides. VASP gives the levels, and our own scripts find the band edges. Any check in GPAW calls Libxc through a wrapper of our own for LAK and HLE17, and makes some of its PAW files afresh.", "caveats": ["HLE17's authors scaled its exchange and correlation empirically, partly to match semiconductors' measured band gaps, and this crystal may have been among those used.", "Real crystals have S and Se mixed at random. This is an ordered model, with S on one side of each layer and Se on the other."]}, "structure": {"cell": {"a": 3.731, "c": 6.029}, "sites": [["Zr", "1a", 0, 0, 0], ["Se", "1b", "1/3", "2/3", 0.2686], ["S", "1c", "2/3", "1/3", 0.7697]], "relaxed_in": "r²SCAN+rVV10", "starting_structure": "a calculated one from the Materials Project"}, "values": {"band_gap_in_HLE17_in_eV": 1.01, "excess_of_the_least_direct_gap_over_the_band_gap_in_HLE17_in_eV": 0.46}, "notes_on_the_results": {"notes": ["Band gap in HLE17, by VASP, on the structure that r²SCAN+rVV10 gave: 1.01 eV, indirect, from Γ to L. The least direct gap is 1.47 eV, at Γ.", "Band gap in r²SCAN+rVV10 itself, by our DFT code in the ground state: 0.91 eV, indirect, from Γ to L."]}, "run_times": {"this_calculation": ["VASP, HLE17 ground state and band-edge search (3 atoms, 288 k-points): 32 s on 16 vCPUs (Intel Xeon)."]}}